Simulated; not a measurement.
{"formula": "Zr2CuAu", "space_group": "P4mm", "property": "electric field gradients and quadrupole couplings", "method": {"name": "r²SCAN", "program": "dft", "known_error": "These runs use's own PAW data, which differ from the ground state's."}, "notes": ["The gradients are for atoms at rest. Vzz is the tensor's principal value of largest size. A coupling is the size of eQVzz/h, for the isotope's tabulated quadrupole moment Q (Stone, IAEA, INDC(NDS)-0833, 2021). A site's number counts its element's sites in the structure's order.", "Spin–orbit coupling is left out, which can move the gradients at and beside Au. In our tests it moved some heavy elements' by next to nothing, and Bi's in Bi₂Se₃ by over half."], "caution": "Some of these results are doubtful; see the notes after them.", "structure": {"cell": {"a": 3.421, "c": 6.383}, "sites": [["Zr", "1a", 0, 0, 0], ["Zr", "1b", 0.5, 0.5, 0.308], ["Cu", "1a", 0, 0, 0.5348], ["Au", "1b", 0.5, 0.5, 0.7569]], "relaxed_in": "r²SCAN", "starting_structure": "a calculated one from the Open Quantum Materials Database"}, "values": {"sites": {"Zr1": {"Vzz_1e21_V_per_m2": 4.41, "asymmetry": 0.0, "isotope": "91Zr", "quadrupole_coupling_size_MHz": 18.8, "highest_NQR_line_MHz": 5.63}, "Zr2": {"Vzz_1e21_V_per_m2": 3.82, "asymmetry": 0.0, "isotope": "91Zr", "quadrupole_coupling_size_MHz": 16.3, "highest_NQR_line_MHz": 4.88}, "Cu": {"Vzz_1e21_V_per_m2": -1.96, "asymmetry": 0.0, "isotope": "63Cu", "quadrupole_coupling_size_MHz": 10.4, "highest_NQR_line_MHz": 5.22}, "Au": {"Vzz_1e21_V_per_m2": -13.3, "asymmetry": 0.0, "Vzz_axis": "along c (towards a neighbouring Zr)", "isotope": "197Au", "quadrupole_coupling_size_MHz": 176, "highest_NQR_line_MHz": 88.0}}}, "ground_state": {"method": "r²SCAN", "program": "dft", "energy_above_hull_meV_per_atom": 26, "magnetic_order": "none"}, "notes_on_the_results": {"notes": ["By Löwdin's projections in the DFT code, Au's d orbitals hold 9.57 electrons, and dxy + dx²−y² − (dxz + dyz)/2 − dz² is +0.04, with z along the axis of Vzz. These counts move charge from anions to cations, so they compare only between sites with like neighbours, and to about 0.03 electron. A positive imbalance makes Vzz more positive, but uneven p orbitals, which aren't counted, often outweigh it.", "The gradient at Au is less sure than the known error says. Those of linear gold(I) were 11 to 38% too small, and those of square-planar gold(III) up to 1.9 mm/s off, most of all where the measured one is near zero.", "At Zr1, Zr2 and Cu, a coarser mesh of k-points may change the gradient by up to a quarter, or by 0.04 × 10²¹ V/m² where it is small."]}, "run_times": {"this_property": ["r²SCAN single point with electric field gradients (4 atoms, 13,750 k-points): 4.8 min on 4 vCPUs (Intel Xeon).", "r²SCAN single point with electric field gradients on a coarser k-mesh as a check (4 atoms, 5,202 k-points): 3.3 min on 4 vCPUs (Intel Xeon).", "r²SCAN single point (4 atoms, 2,744 k-points): 31 s on 4 vCPUs (AMD EPYC).", "Together these used 34 vCPU-minutes."]}}